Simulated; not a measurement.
{"formula": "Ag3Sn", "space_group": "Pmmn", "property": "dilute substitutional solute", "of": {"solute": "Ti"}, "method": {"name": "r²SCAN supercell, relaxed in a fixed cell and corrected for its strain", "program": "dft", "known_error": "In pure non-magnetic metals, plain r²SCAN missed 22 measured heats of solution by 0.13 eV on average and up to 0.5, 32 changes of volume by 0.6 Å³ and up to 3.8, with transition metals' the worst, and 18 bindings with a vacancy by 0.07 eV and up to 0.2, and all three heats at saturation were 0.3 to 0.7 eV too high; no compound was checked."}, "notes": ["One atom of Ti took the place of one of Ag or Sn in a supercell of 48 atoms that repeats every 9.3 Å, and the atoms were relaxed in the fixed cell. Each of three unlike sites was calculated.", "No site between the atoms was calculated. Each relaxation kept its starting symmetry, so a lower form with less would have been missed. Zero-point motion and the entropy of vibrations are left out.", "An element's sites are numbered in the order in which the structure lists them.", "The values leave out spin–orbit coupling.", "The remaining notes are on the crystal's structure and ground state.", "r²SCAN puts grey tin, the reference for Sn, about 0.1 eV per atom too far below white tin, the metal (against the real difference in Mehl et al., arXiv:2010.07168). So a metal's formation energy can be about 0.1 eV too high for each Sn atom, as our fit to measured intermetallics also finds, with a wide scatter. That changes its energy above the hull only where elemental Sn is a competing phase."], "values": {"replaces": "Ag", "site": ["Ag", "2a", 0.25, 0.25, 0.1731], "heat_of_solution_from_its_element_eV": 0.07, "chemical_potential_of_the_replaced_atom_for_that_heat_from_its_element_eV": 0.0, "heat_of_solution_at_saturation_eV": 0.82, "change_of_volume_Å3_per_solute_atom": -0.9}, "structure": {"origin_choice": 2, "cell": {"a": 4.801, "b": 6.005, "c": 5.219}, "sites": [["Ag", "2a", 0.25, 0.25, 0.1731], ["Ag", "4e", 0.25, 0.0004, 0.6623], ["Sn", "2b", 0.25, 0.75, 0.1679]], "relaxed_in": "r²SCAN", "starting_structure": "a measured one from the Crystallography Open Database"}, "ground_state": {"method": "r²SCAN", "program": "dft", "energy_above_hull_meV_per_atom": 19, "magnetic_order": "none"}, "notes_on_the_results": {"notes": ["Its heat of solution on Ag1 is 0.07 eV, counted from ω-Ti (space group P6/mmm, lower in r²SCAN than its usual form). That is for the growth of the host that favours the solute most, with a chemical potential, counted from the element at 0 K, of 0.00 eV for Ag, in equilibrium with elemental Sn. It would be 0.10 eV on Ag2 and 0.84 eV on Sn, in the growth that favours each. At saturation the heat on Ag1 is 0.82 eV, with chemical potentials, counted from the elements at 0 K, of −0.76 eV for Ti and 0.00 eV for Ag, in equilibrium with elemental Ag and solid Ti₂Sn₃ from the Materials Project. The higher that is, the less dissolves.", "Relaxing moves the nearest atoms: 8 Ag by 0.02 Å outwards on average; 4 Sn by 0.06 Å inwards on average. By the cell's stress and the host's bulk modulus, each atom of Ti would shrink the crystal by 0.9 Å³, or 5% of a mean atom's volume. The Ti has next to no moment."]}, "run_times": {"this_property": ["Choice of a supercell: 3 s on 16 vCPUs (Intel Xeon).", "r²SCAN single point, 8 runs: from 12 s (8 atoms, 1,134 k-points) to 11 min (48 atoms, 189 k-points, spin-polarised) on 16 vCPUs (AMD EPYC), summing to 20 min.", "r²SCAN single point (48 atoms, 189 k-points, spin-polarised): 6.6 min on 32 vCPUs (AMD EPYC).", "r²SCAN relaxation in a fixed cell, 8 runs (48 atoms, 18 k-points): from 40 s (4 steps) to 2.6 min (spin-polarised, 4 steps) on 16 vCPUs (AMD EPYC), summing to 10 min.", "Together these used 12 vCPU-hours.", "Its runs, timed or not, include those on the perfect crystal, but not any shared ones behind its elements' energies and its competing phases."]}}